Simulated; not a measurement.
{"formula": "FeZrTaO6", "space_group": "P4_2nm", "property": "refractive index and optical absorption", "method": {"name": "r²SCAN+U by independent particles, moved to HSE06's gap, without excitons, local fields, phonons or spin–orbit coupling", "program": "dft", "known_error": "We have no test on magnets, and in our tests on 54 other crystals with direct gaps over 1.2 eV, it missed the refractive index measured below the gap by 3% on average."}, "notes": ["In a magnet one shift for all transitions is crude, and those within an ion's own shell, which colour many such crystals, are missing.", "The onsets share the error of HSE06's gap. In our tests on 44 magnetic insulators of 3d metals, HSE06 missed the measured gap, mostly an edge of absorption, by 0.7 eV on average, and was usually too wide.", "The remaining notes are on the crystal's structure and ground state.", "In our tests on oxides, the gap in r²SCAN with a U missed measured ones by 0.5 eV on average, and was about as often too wide as too narrow.", "r²SCAN+U can choose the wrong magnetic order, or give one to a crystal that really has none."], "caution": "Some of these results are doubtful; see the notes after them.", "structure": {"cell": {"a": 4.749, "c": 9.354}, "sites": [["Fe", "2a", 0, 0, 0], ["Zr", "2a", 0, 0, 0.3316], ["Ta", "2a", 0, 0, 0.666], ["O", "4c", 0.1894, 0.1894, 0.8307], ["O", "4c", 0.1964, 0.1964, 0.5092], ["O", "4c", 0.2026, 0.2026, 0.1631]], "relaxed_in": "r²SCAN+U (U = 2.5 eV on Fe)", "starting_structure": "a calculated one from the Alexandria database"}, "values": {"refractive_index_at_long_wavelengths": 2.18, "electronic_permittivity": 4.76, "refractive_index_at_589_nm": 2.25, "refractive_index_at_589_nm_by_polarisation": {"across c": 2.21, "along c": 2.33}, "birefringence_at_long_wavelengths": 0.11, "birefringence_at_589_nm": 0.115, "abbe_number": 22, "onset_of_direct_absorption_at_1_per_μm_eV": 3.92, "onset_above_band_gap_eV": 0.32, "onset_of_direct_absorption_at_10_per_μm_eV": 4.25, "direct_absorption_at_589_nm_per_μm": 0, "efficiency_of_an_ideal_solar_cell_0.5_μm_thick_by_direct_absorption_percent": 0.2}, "ground_state": {"method": "r²SCAN+U", "program": "dft", "energy_above_hull_meV_per_atom": 41, "magnetic_order": "antiferromagnetic"}, "notes_on_the_results": {"notes": ["Every transition is moved up by 1.04 eV, which makes the least direct gap 3.66 eV, as in HSE06. The band gap in HSE06 is 3.60 eV, and without phonons nothing is absorbed between the two.", "The transition across r²SCAN+U's least direct gap is forbidden or nearly so: its Kane energy 2|p|²/m is under 0.01 eV. The first transition at that point whose mean Kane energy is 1 eV or more lies 2.15 eV higher.", "Some polarisation reaches 1 per μm at 3.86 eV, and at 3.95 eV all of them do, a spread of 0.09 eV. By axis, it is first reached at 3.95 eV across c and 3.86 eV along c.", "Up to 11 eV, the mean ε₂, smoothed by 0.1 eV, has peaks of 4.0 at 4.9 eV and 6.7 at 6.6 eV.", "The order of its spins splits polarisations that the given structure makes alike, so the spread of the onsets is unsure, and the birefringence may owe something to that order."]}, "run_times": {"this_property": ["HSE06 single point with band energies (36 atoms, 45 k-points, bands at 7 k-points, spin-polarised): 4.0 min on 32 vCPUs (Intel Xeon).", "r²SCAN+U single point with independent-particle optics (36 atoms, 96 k-points, 310 bands, k·p interpolation between the k-points, spin-polarised): 6.8 min on 16 vCPUs (Intel Xeon).", "r²SCAN+U single point with independent-particle optics (36 atoms, 96 k-points, 1 k-point for the optics, 114 empty bands, spin-polarised): 2.5 min on 16 vCPUs (Intel Xeon).", "Together these used 4.6 vCPU-hours."]}}